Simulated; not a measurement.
{"formula": "CdAlSbS", "space_group": "R3m", "property": "point defect", "of": {"defect": "interstitial H"}, "method": {"name": "HSE06 supercell at one k-point, with the atoms held where r²SCAN+rVV10 left them after a search in PBEsol, and corrected for its size", "program": "VASP 6.6.1, with our DFT code for the band gap and the permittivities, and pydefect 0.10.1 for the correction", "known_error": "Hydrogen's levels were 0.09 eV from measured ones on average in eight semiconductors."}, "notes": ["Charges from +1 to −1 were calculated, in a supercell of 48 atoms whose images lie 11.2 Å apart. There, at one mean-value k-point, away from Γ, VASP relaxed eleven defect structures with PBEsol, and then, with r²SCAN+rVV10, the best at each charge that the defect held. A relaxation stops, often at its first step in the second functional, once it is predicted to gain under 4 meV more in the first or 8 meV in the second, and that gain is counted. One that runs out of steps may have up to 50 meV left. The size correction (after Kumagai and Oba) uses a static permittivity of 10.4 to 10.7 by axis.", "Only its likeliest places were calculated, so a lower one may have been missed. Only the nearest neighbours are listed, so longer bonds may be left out.", "The remaining notes are on the crystal's structure and ground state.", "Without spin–orbit coupling, a narrow gap in r²SCAN+rVV10 of a compound of Sb, Te, Hg or Tl can be too wide as well as too narrow.", "With spin–orbit coupling a gap in r²SCAN+rVV10 is usually too narrow, so it needn't be nearer the real one than the gap without."], "structure": {"cell": {"a": 4.267, "c": 20.548}, "sites": [["Cd", "3a", 0, 0, 0], ["Al", "3a", 0, 0, 0.4883], ["Sb", "3a", 0, 0, 0.8657], ["S", "3a", 0, 0, 0.3769]], "relaxed_in": "r²SCAN+rVV10", "starting_structure": "a calculated one, made by putting other elements into a structure from the Materials Project or the Crystallography Open Database and relaxing it with the learned potential PET-OMat"}, "values": {"host_band_gap_eV": 1.05, "stable_charges": [1, -1], "transition_levels": [{"charges": "+1/-1", "above_valence_band_eV": 0.7, "below_conduction_band_eV": 0.34}]}, "ground_state": {"method": "r²SCAN+rVV10", "program": "our DFT code", "energy_above_hull_meV_per_atom": 36, "magnetic_order": "none"}, "notes_on_the_results": {"notes": ["VASP then ran HSE06 on two of the defect's structures and on the perfect cell, with the atoms held. Those are the states that were stable in r²SCAN or might become so, and the hybrid hasn't tested any other charge. The valence-band top is the perfect cell's highest level, moved by r²SCAN's step from its k-point to the true top, and the gap of 1.0 eV is HSE06's by our DFT code. These values leave out spin–orbit coupling, which narrows the ground state's gap by 0.20 eV.", "As the Fermi level rises through the gap, the defect's charge goes from +1 to −1. (+1/−1) lies 0.70 eV above the valence-band top and 0.34 eV below the conduction-band bottom. It takes more than one electron at once (negative U), and there the charge 0 lies 0.32 eV higher by a hydrogen-like estimate.", "Counting from the valence-band top, the study from r²SCAN+rVV10's energies, in the same gap, has (+1/−1) at 0.58 eV.", "At a charge of +1, it has 1 Al at 1.74 Å and 1 Sb at 1.74 Å. At a charge of −1, it has 1 Al at 1.76 Å and 1 Cd at 1.97 Å."]}, "run_times": {"this_property": ["Our DFT code, r²SCAN single point, 2 runs (4 atoms): 5 s (108 k-points) and 8 s (392 k-points) on 4 vCPUs.", "Our DFT code, r²SCAN single point with band energies, 4 runs (4 atoms, 242 k-points): from 4 s (bands at 12 k-points) to 12 s (bands at 150 k-points) on 4 vCPUs, summing to 28 s.", "Our DFT code, HSE06 single point with band energies (4 atoms, 196 k-points, bands at 1 k-point): 20 s on 16 vCPUs (AMD EPYC 9R45).", "Our DFT code, r²SCAN single point with band energies (4 atoms, 196 k-points, bands at 4 k-points): 3 s on 4 vCPUs (Intel Xeon 6975P-C).", "Our DFT code, r²SCAN DFPT Γ-point phonons, permittivity and Born charges with their ground state (4 atoms, 392 k-points, further k-points of its own for the field's response): 3.9 min on 4 vCPUs (Intel Xeon Platinum 8259CL).", "pydefect, finite-size charge corrections, 13 runs: 2 to 3 s each on 4 vCPUs (AMD EPYC), summing to 38 s.", "Its runs, timed or not, include those on the perfect crystal, and the semilocal search for the defect's structures."]}}